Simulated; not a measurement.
{"formula": "Sr4P2O", "space_group": "Cmce", "property": "relaxed structure and formation energy", "method": {"name": "r²SCAN+rVV10", "program": "dft", "known_error": "On compounds with a large volume per atom in our tests, it missed measured formation enthalpies by 0.06 eV per atom and volumes by 1.7% on average. Its competing phases and elements may have used one too. Put on one zero, their energies agreed within 0.13 meV per atom in nine of ten, but about one magnetic run in fifty ended in another state."}, "notes": ["The hull is built from a list of measured and predicted phases of these elements, in the same method. Most of those were relaxed by a learned potential and then loosely by DFT, which in a few left the potential's cell as it was.", "A label such as Sr1 counts that element's sites, in the structure's order.", "The formation energy is relative to fcc Sr (ferromagnetic in r²SCAN+rVV10, unlike the real metal; the moments lower that metal by about 8 meV per Sr atom), black P (measured enthalpies usually start from red P or else from white P, which lies higher) and O₂ molecules.", "The gap in r²SCAN+rVV10 is typically 20 to 30% too narrow, by our tests."], "caution": "Some of these results are doubtful; see the notes after them.", "structure": {"cell": {"a": 6.746, "b": 15.853, "c": 6.839}, "sites": [["Sr", "8e", 0.25, 0.0085, 0.25], ["Sr", "8f", 0, 0.1749, 0.9674], ["P", "8f", 0, 0.1351, 0.5099], ["O", "4a", 0, 0, 0]], "relaxed_in": "r²SCAN+rVV10", "before_relaxation": {"source": "a calculated one from the Alexandria database", "space_group": "Cmce", "cell": {"a": 6.799, "b": 15.846, "c": 7.001}, "sites": [["Sr", "8e", 0.25, 0.0128, 0.25], ["Sr", "8f", 0, 0.1762, 0.9491], ["P", "8f", 0, 0.1348, 0.5157], ["O", "4a", 0, 0, 0]]}}, "values": {"formation_energy_eV_per_atom": -1.81, "energy_above_hull_meV_per_atom": 0, "cohesive_energy_eV_per_atom": 4.34, "band_gap_eV": 1.61, "gap_is_direct": false, "least_direct_gap_eV": 1.66, "density_g_per_cm3": 3.89, "volume_Å3_per_atom": 26.12, "magnetic_order": "none", "dimensions_of_bonding": 3, "is_polar": false, "nearest_neighbours_Å": {"Sr–O": 2.41, "Sr–P": 3.03}, "neighbours": {"Sr1": "2 O at 2.41 Å (174° apart) and 4 P (2 at 3.17 and 2 at 3.28 Å) [SrO₂P₄ octahedron, angles 83 to 101°]", "Sr2": "1 O at 2.78 Å, 5 P at 3.03 to 3.76 Å and 4 Sr at 3.68 Å [SrOP₅ octahedron, uneven bonds, angles 76 to 107°]", "P": "9 Sr at 3.03 to 3.76 Å", "O": "6 Sr (4 at 2.41 and 2 at 2.78 Å)"}, "shortest_distances_of_other_pairs_Å": {"Sr–Sr": 3.37}, "lowest_mixture_of_other_formulas": [{"formula": "Sr3P2", "space_group": "I-42d", "share_of_atoms": 0.714, "formation_energy_eV_per_atom": -1.271, "structure_is_from": "the Materials Project"}, {"formula": "SrO", "space_group": "Fm-3m", "share_of_atoms": 0.286, "formation_energy_eV_per_atom": -3.043, "structure_is_from": "the Materials Project"}], "energy_above_that_mixture_meV_per_atom": -33}, "notes_on_the_results": {"notes": ["DFT reaches this structure both by itself and after a learned potential has taken the relaxation's first steps. No distortion of lower symmetry was looked for, except any that an order of spins or orbitals brings, so the crystal may be unstable against one.", "Through its 4 P and 2 O, Sr1 shares faces with 8 Sr, edges with 2 Sr, and corners with 14 Sr (Sr–O/P–Sr 125 to 180°). Through its 5 P and 1 O, Sr2 shares faces with 4 Sr, edges with 8 Sr, and corners with 17 Sr (Sr–P/O–Sr 125 to 180°).", "Another structure of this formula, one from the Materials Project in space group I4/mmm, lies 1 meV per atom above the crystal, which counts as a tie, and has nearly the same volume.", "No moments survive from a start with parallel spins.", "The band gap is indirect, from Γ to the zone-boundary point k = (0, 1, 0). The least direct gap lies at the zone-boundary point k = (0, 1, 0). Here k is in the reciprocal axes of the conventional cell."]}, "run_times": {"relaxation_and_ground_state": ["The learned potential PET-MAD, first guess at the structure, which DFT may not use (14 atoms): 11 s on 4 vCPUs (AMD EPYC).", "r²SCAN+rVV10 single point, 3 runs (14 atoms): from 17 s to 21 s (both of those: 36 k-points, spin-polarised) on 4 vCPUs (AMD EPYC), summing to 55 s.", "r²SCAN+rVV10 relaxation, 2 runs (14 atoms): 7 s (3×3×3 k-mesh, 5 steps) and 12 s (36 k-points, 7 steps) on 16 vCPUs (AMD EPYC).", "r²SCAN+rVV10 single point with band energies (14 atoms, 36 k-points, bands at 51 k-points): 10 s on 16 vCPUs (AMD EPYC).", "r²SCAN+rVV10 single point with band energies (14 atoms, 36 k-points, bands at 8 k-points): 8 s on 4 vCPUs (AMD EPYC).", "Together these used 13 vCPU-minutes."]}}